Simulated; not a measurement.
{"material": "perovskite SrHfO₃ with 2 Al for Hf and 1 O vacancy in 8 formula units, in the lowest arrangement found, stress-free", "wanted": "its permittivity, soft modes and gap, as a capacitor's dielectric", "series": ["perovskite SrMO₃ with 2 Al for M and 1 O vacancy in 8 formula units, in the lowest arrangement found, stress-free: M changes", "perovskite SrHfO₃ with 2 M for Hf and 1 O vacancy in 8 formula units, in the lowest arrangement found, stress-free: M changes", "perovskite AHfO₃ with 2 Al for Hf and 1 O vacancy in 8 formula units, in the lowest arrangement found, stress-free: A changes"], "method": "Plane-wave PAW DFT in VASP 6.6.1 (a patched build, r10), at 0 K and without spin, in a neutral periodic cell, Sr₈Hf₆Al₂O₂₃. It has a cutoff of 600 eV, mostly the GW potentials, a correction for Pulay stress, and 8 k-points, moved a quarter of a step off Γ. The learned potential PET-MAD relaxed all 11 distinct arrangements of the added and missing atoms. It then searched for distortions from 188 shaken starts, and PBEsol relaxed its lowest minimum. The arrangements had two searches, of which the second and longer favoured symmetric ones, and replaced the first only if PBEsol put it 3 meV per formula unit lower. As the cell repeats, its added Al atoms form endless rows of sites under 4 Å apart. Each functional relaxed the atoms and the lattice itself, and went on downhill wherever a vibration at Γ was unstable, alone or with a strain, whose stiffness was taken from the learned potential. So only distortions with this cell's period were tried. Force constants are by central differences: along all 114 directions in PBEsol, and along the soft and polar ones (17 in r²SCAN+rVV10 and 17 in the LDA) in the others, with PBEsol's between the rest. Optical permittivities and Born charges are by perturbation theory, which VASP doesn't have for meta-GGAs. So each permittivity that is labelled r²SCAN+rVV10 has that functional's structure and forces, but PBEsol's optical part and Born charges on that structure. For fields of 1 MV/cm, the atoms are relaxed at fixed strain under the field's forces on their zero-field Born charges, with the symmetry that the field leaves. Gaps are on a finer mesh through Γ. A hybrid's is for the r²SCAN+rVV10 structure, as PBEsol's gap there plus the hybrid's change from it on a coarse mesh. The dielectric-dependent hybrid is PBE0 with its share of exact exchange set to 1 over PBEsol's mean optical permittivity there.", "definitions": "Permittivities are relative and at fixed strain, for one domain with classical ions at 0 K, and have no part from moving walls, hopping defects or carriers. a, b and c are the conventional axes of the ideal perovskite structure, as this cell deforms them. Where it shears them, values along a, b and c are along the three perpendicular directions that lie nearest to them. A mean is a third of the trace. A numerical range is for every force constant being 0.1 eV/Å² stiffer or softer, and a permittivity is given as over a value where a direction that carries a dipole is too flat to resolve. The permittivity between two fields is the change in electric displacement over the change in field, each applied to the relaxed cell. An axis's soft mode is the lowest transverse vibration that gives at least a tenth of the ions' permittivity along it, or else the one that gives most. Where several give about a tenth, a slight change in the forces can change which that is. A negative frequency is an imaginary one. A polar distortion is one that allows a polarisation which the ions on their ideal sites wouldn't, and may be only a dopant's off-centring. Shifts are from the nearest ideal sites, less the anions' mean shift. Their polarisation has no part from the electrons, and includes that of the atoms that move around a dopant or vacancy, which isn't ferroelectricity. Space groups hold within 0.012 Å, and coordinations are Hoppe's effective ones. A cell's framework is the bonds of the cations on Hf's sites, up to 1.3 times each one's mean length. The cell counts as its phase while it keeps most of the ideal framework's bonds, gains few others, and keeps roughly its shape, so it may be tilted, distorted, or rebuilt around a dopant.", "known_errors": ["Against measurements, where the first method is judged by marks that were set beforehand. In these checks alone, a cell with any polar distortion counts as having a 1/ε of 0, since none of the measured crystals is ferroelectric.", "1/ε of zirconates, hafnates, scandates and like perovskites at room temperature, in r²SCAN+rVV10, PBEsol and the LDA: 22 values are off by a mean 10%, 13% and 11%, or with signs −2.5%, −8% and −2.3% (mark 20%). That passes.", "1/ε between undoped oxides or their axes, in r²SCAN+rVV10, PBEsol and the LDA: 20 changes are off by 23%, 24% and 26% of their mean size (mark 50%); the sign is right in 20, 20 and 20 of 20 (mark 80%). That passes. Scored again afterwards, with each polar cell's own permittivity: 20 changes are off by 24%, 26% and 26% of their mean size; the sign is right in 20, 19 and 20 of 20.", "1/ε with doping or alloying, in rutile, perovskites and MgO, where Al in rutile has only a sign, in r²SCAN+rVV10, PBEsol and the LDA: 7 changes are off by 132%, 122% and 136% of their mean size (mark 50%); the sign is right in 8, 5 and 7 of 10 (mark 80%). That misses. Scored again afterwards, with each polar cell's own permittivity: 7 changes are off by 62%, 72% and 63% of their mean size; the sign is right in 8, 6 and 7 of 10.", "The permittivity in a field has no check against measurements for such oxides.", "Undoped oxides' soft modes at room temperature, in r²SCAN+rVV10, PBEsol and the LDA: 11 values are off by a mean 17%, 27% and 15%, or with signs −14%, −27% and −9% (mark 15%). That misses.", "Undoped oxides' lattice constants at room temperature, in r²SCAN+rVV10, PBEsol and the LDA: 12 values are off by a mean 0.2%, 0.3% and 1.2%, or with signs −0.2%, −0.3% and −1.2% (mark 0.5%). That passes.", "Undoped oxides' optical permittivity, which for the first method is PBEsol's on its structure, in r²SCAN+rVV10, PBEsol and the LDA: 7 values are off by a mean 15%, 16% and 15%, or with signs 15%, 16% and 15% (mark 10%). That misses.", "Undoped oxides' gaps, mostly optical ones, in HSE06, the dielectric-dependent hybrid, r²SCAN+rVV10, PBEsol and the LDA: 18 values are off by a mean 8%, 6%, 29%, 42% and 40%, or with signs −2.6%, 3.0%, −29%, −42% and −40% (mark 10%); 11 changes are off by 38%, 20%, 38%, 48% and 43% of their mean size (mark 50%); the sign is right in 10, 11, 10, 9 and 10 of 11 (mark 80%). That passes.", "A ferroelectric cell's permittivity is that of one frozen domain. So a dopant or strain that makes it more polar can lower it here, and yet raise it at room temperature, by bringing the Curie point nearer. No such permittivity has a check against measurements.", "A finer k-mesh moved a soft mode's force constant by up to 0.1 eV/Å² in rutile, anatase and SrTiO₃, which is about 3% of a permittivity of 100, and 30% of one of 1,000. Equivalent axes can differ by as much. Four cases were repeated whole on finer meshes, which moved their gaps by under 1%.", "In the first 63 repeats in Quantum ESPRESSO, with other potentials, PBEsol's 1/ε differed by a median 3%. Soft crystals differed more: KTaO₃'s permittivity was about 330 here and 2,500 there, and BaO's 109 and 75.", "A doped cell is one arrangement, and not an average over them. So the arrangement, and the cell's shape, can decide the sign of a change, and of a trend with the share.", "The learned potential slightly favours polar forms. Of the first 135 cells that were searched again from another seed, two ended lower, by 1 and 4 meV per formula unit. "], "static_permittivity_along_a_b_c": {"r²SCAN+rVV10": [27.6, 23.5, 23.5], "PBEsol": [31.1, 26.1, 26.1], "LDA": [28.7, 24.9, 24.9]}, "mean_static_permittivity": {"r²SCAN+rVV10": 24.9, "PBEsol": 27.7, "LDA": 26.2}, "principal_static_permittivities": {"r²SCAN+rVV10": [20.3, 26.6, 27.6], "PBEsol": [21.6, 30.6, 31.1], "LDA": [20.1, 28.7, 29.7]}, "optical_permittivity_along_a_b_c": {"PBEsol on the r²SCAN+rVV10 structure": [4.27, 4.27, 4.27], "PBEsol": [4.27, 4.27, 4.27], "LDA": [4.28, 4.29, 4.29]}, "along a (the most polarisable axis in PBEsol)": {"static_permittivity's_numerical_range": {"r²SCAN+rVV10": [26.9, 28.4], "PBEsol": [30.1, 32.1], "LDA": [27.9, 29.6]}, "permittivity_between_fields_of_±1_MV_per_cm": {"r²SCAN+rVV10": 27.6, "PBEsol": 31.0, "LDA": 28.8}, "polarisation_gained_in_each_field_uC_per_cm2": {"r²SCAN+rVV10": [2.36, 2.36], "PBEsol": [2.66, 2.66], "LDA": [2.46, 2.46]}, "energy_stored_in_each_field_J_per_cm3": {"r²SCAN+rVV10": [1.18, 1.18], "PBEsol": [1.33, 1.33], "LDA": [1.23, 1.23]}}, "soft_mode_along_a_b_c_per_cm": {"r²SCAN+rVV10": [132, 82, 82], "PBEsol": [125, 73, 73], "LDA": [132, 71, 71]}, "its_share_of_the_ions'_permittivity": {"r²SCAN+rVV10": [0.24, 0.11, 0.11], "PBEsol": [0.23, 0.13, 0.13], "LDA": [0.21, 0.16, 0.16]}, "the_cell's_lowest_and_highest_optical_vibration_per_cm": {"PBEsol": [49, 836]}, "gap_eV": {"r²SCAN+rVV10": 3.83, "PBEsol": 3.35, "LDA": 3.44, "HSE06": 4.92, "dielectric-dependent hybrid": 5.51}, "dielectric-dependent_hybrid's_share_of_exact_exchange": 0.234, "space_group": {"r²SCAN+rVV10": "Amm2, barely polar", "PBEsol": "Amm2, barely polar", "LDA": "Amm2, barely polar"}, "a_b_c_A": {"r²SCAN+rVV10": [4.029, 3.999, 3.999], "PBEsol": [4.028, 3.997, 3.997], "LDA": [3.99, 3.963, 3.963]}, "angles_deg": {"r²SCAN+rVV10": [89.9, 90.0, 90.0], "PBEsol": [89.9, 90.0, 90.0], "LDA": [89.9, 90.0, 90.0]}, "volume_per_formula_unit_A3": {"r²SCAN+rVV10": 64.45, "PBEsol": 64.36, "LDA": 62.66}, "mean_polar_shift_of_Hf_along_a_b_c_A": {"r²SCAN+rVV10": [0.0, -0.004, -0.004], "PBEsol": [0.0, -0.005, -0.005], "LDA": [0.0, -0.005, -0.005]}, "polarisation_of_the_ions'_shifts_by_formal_charges_uC_per_cm2": {"r²SCAN+rVV10": 0.5, "PBEsol": 0.6, "LDA": 0.6}, "mean_angle_at_the_anions_that_join_octahedra_deg": {"r²SCAN+rVV10": 160.3, "PBEsol": 159.6, "LDA": 159.0}, "what_explains_them_in_r²SCAN+rVV10": {"by_element": {"Sr": {"mean_bond_A": 2.704, "shortest_bond_A": 2.451, "coordination": 8.8, "largest_shift_A": 0.17, "mean_PBEsol_born_charge_along_a_b_c_e": [2.54, 2.51, 2.51]}, "Hf": {"mean_bond_A": 2.068, "shortest_bond_A": 2.037, "coordination": 6.0, "largest_shift_A": 0.02, "mean_PBEsol_born_charge_along_a_b_c_e": [5.71, 5.45, 5.45]}, "Al": {"mean_bond_A": 1.875, "shortest_bond_A": 1.785, "coordination": 4.9, "largest_shift_A": 0.23, "mean_PBEsol_born_charge_along_a_b_c_e": [2.11, 3.61, 3.61]}, "O": {"largest_shift_A": 0.55, "mean_PBEsol_born_charge_along_a_b_c_e": [-2.56, -2.61, -2.61]}}, "framework's_bonds": {"ideal": 46, "lost": 0, "new": 0}, "cations_on_the_sites_beside_each_anion_vacancy": ["Al Al"], "valence_edge": {"over_the_mean_potential_at_the_oxygen_cores_eV": 121.94, "elements'_shares": {"O": 0.97}}, "conduction_edge": {"over_the_mean_potential_at_the_oxygen_cores_eV": 125.77, "elements'_shares": {"O": 0.35, "Sr": 0.34, "Hf": 0.23, "Al": 0.08}}}, "changes": {"from": "perovskite SrHfO₃, stress-free", "1000 over the mean static permittivity": {"r²SCAN+rVV10": 3.8, "PBEsol": 2.7, "LDA": 2.2, "methods_agree_on_the_sign": "yes"}, "the permittivity between fields of ±1 MV/cm along the most polarisable axis": {"r²SCAN+rVV10": -0.5, "PBEsol": -0.4, "LDA": -0.4, "methods_agree_on_the_sign": "too close to tell"}, "the gap, in eV": {"r²SCAN+rVV10": -0.95, "PBEsol": -0.83, "LDA": -0.7, "HSE06": -0.94, "dielectric-dependent hybrid": -0.88, "methods_agree_on_the_sign": "yes"}}, "r²SCAN+rVV10_structure": {"cell_A": [[8.058, 0.0, 0.0], [0.0, 7.999, 0.006], [0.0, 0.006, 7.999]], "fractional_positions": {"Sr": "0.0000 0.0036 0.9937; 0.0000 0.0148 0.5148; 0.0000 0.4943 0.9943; 0.0000 0.4937 0.5036; 0.5000 0.0031 0.9976; 0.5000 0.0036 0.5036; 0.5000 0.4862 0.9862; 0.5000 0.4976 0.5031", "Hf": "0.2527 0.2500 0.2494; 0.2490 0.7494 0.2494; 0.2527 0.7494 0.7500; 0.7473 0.2500 0.2494; 0.7510 0.7494 0.2494; 0.7473 0.7494 0.7500", "Al": "0.2214 0.2513 0.7513; 0.7786 0.2513 0.7513", "O": "0.2704 0.2494 0.9840; 0.0000 0.2007 0.2430; 0.3023 0.0003 0.2471; 0.2563 0.2487 0.5149; 0.0000 0.2578 0.7578; 0.2563 0.0149 0.7487; 0.1953 0.7520 0.9987; 0.0000 0.7983 0.2983; 0.1953 0.4987 0.2520; 0.3023 0.7471 0.5003; 0.0000 0.7430 0.7007; 0.2704 0.4840 0.7494; 0.7296 0.2494 0.9840; 0.5000 0.3044 0.2556; 0.6977 0.0003 0.2471; 0.7437 0.2487 0.5149; 0.7437 0.0149 0.7487; 0.8047 0.7520 0.9987; 0.5000 0.7031 0.2031; 0.8047 0.4987 0.2520; 0.6977 0.7471 0.5003; 0.5000 0.7556 0.8044; 0.7296 0.4840 0.7494"}}, "run_times": ["a search with the learned potential PET-MAD (39 atoms): 277 s on 16 vCPUs (AMD EPYC).", "a search with the learned potential PET-MAD (39 atoms): 409 s on 32 vCPUs (Intel Xeon).", "PBEsol relaxation in VASP, 2 runs (39 atoms): 232 to 262 s each on 32 vCPUs (AMD EPYC, Intel Xeon).", "PBEsol forces on displaced atoms in VASP, 4 runs (39 atoms): 1,741 to 2,127 s each on 32 vCPUs (AMD EPYC).", "r²SCAN+rVV10 relaxation in VASP (39 atoms): 1,133 s on 32 vCPUs (AMD EPYC).", "PBEsol permittivity and Born charges by perturbation theory in VASP, 2 runs (39 atoms): 1,059 to 1,604 s each on 32 vCPUs (AMD EPYC).", "r²SCAN+rVV10 forces on displaced atoms in VASP, 4 runs (39 atoms): 681 to 1,089 s each on 32 vCPUs (AMD EPYC, Intel Xeon).", "r²SCAN+rVV10 relaxation under constant forces in VASP (39 atoms): 880 s on 32 vCPUs (Intel Xeon).", "r²SCAN+rVV10 levels on a fine mesh in VASP (39 atoms): 537 s on 32 vCPUs (AMD EPYC).", "PBEsol relaxation under constant forces in VASP (39 atoms): 282 s on 32 vCPUs (AMD EPYC).", "PBEsol levels on a fine mesh in VASP, 2 runs (39 atoms): 446 to 512 s each on 32 vCPUs (AMD EPYC).", "LDA relaxation in VASP (39 atoms): 736 s on 32 vCPUs (AMD EPYC).", "LDA forces on displaced atoms in VASP (39 atoms): 1,556 s on 32 vCPUs (AMD EPYC).", "LDA permittivity and Born charges by perturbation theory in VASP (39 atoms): 1,449 s on 32 vCPUs (Intel Xeon).", "LDA relaxation under constant forces in VASP (39 atoms): 285 s on 32 vCPUs (AMD EPYC).", "LDA levels on a fine mesh in VASP (39 atoms): 326 s on 32 vCPUs (AMD EPYC).", "HSE06 single point in VASP (39 atoms): 1,303 s on 32 vCPUs (AMD EPYC).", "dielectric-dependent hybrid single point in VASP (39 atoms): 1,040 s on 32 vCPUs (AMD EPYC)."]}